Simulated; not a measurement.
{"formula": "Cs2VOF4·H2O", "space_group": "C2/c", "property": "magnetic ground state among collinear orders", "method": {"name": "r²SCAN+U (U = 1 eV on V)", "program": "dft", "known_error": "On oxides and halides with a U in our tests, it told rightly whether a magnet has a net moment or is an antiferromagnet in 158 of 184, missed measured ordered moments by 0.3 μB on average, and gave an order to 10 of 11 that really have none. Its competing phases and elements may have used any of our builds. Put on one zero, their energies agreed within 0.13 meV per atom in nine of ten, but about one magnetic run in fifty ended in another state."}, "notes": ["The moments are spins alone, and a site's is that within a sphere whose radius is about 0.4 of its atom's shortest bond.", "A label such as O1 counts that element's sites, in the structure's order.", "In our tests on five chlorides and bromides, the gap in r²SCAN with a U was up to 1.5 eV too narrow. We have tested no fluoride, whose gap may be several eV too narrow.", "A U can give moments to a compound with one d electron that really has none, as it does the metal SrVO₃, and VO₂, whose ions really pair."], "caution": "Some of these results are doubtful; see the notes after them.", "values": {"magnetic_order": "ferromagnetic", "kind_of_order_is_decided_in_this_method": false, "net_moment_μB_per_formula_unit": 1.0, "magnetisation_T": 0.067, "site_moments_μB": {"V": 0.74, "O1": -0.11}}, "structure": {"cell": {"a": 6.448, "b": 15.465, "c": 6.972, "beta": 92.77}, "sites": [["Cs", "4e", 0, 0.0499, 0.25], ["Cs", "4e", 0, 0.7527, 0.25], ["V", "4e", 0, 0.3695, 0.25], ["O", "4e", 0, 0.2646, 0.25], ["O", "4e", 0, 0.5157, 0.25], ["H", "8f", 0.0448, 0.4483, 0.8595], ["F", "8f", 0.1733, 0.3881, 0.0325], ["F", "8f", 0.2621, 0.1087, 0.5817]], "relaxed_in": "r²SCAN+U (U = 1 eV on V)", "starting_structure": "a calculated one from the Materials Project"}, "ground_state": {"method": "r²SCAN+U", "program": "dft", "energy_above_hull_meV_per_atom": 1}, "notes_on_the_results": {"notes": ["The lowest orders that were compared lie within 1 meV per magnetic atom of each other, so in this method the crystal would order only below about 10 K, if at all, unless other pairs of spins couple more strongly.", "The magnetic order is undecided, since the lowest states are too close to rank with confidence. One of them has opposed spins and no net moment, and the values are for another.", "This is the lowest state found from ten collinear starts. The gap depends on the order: in r²SCAN+U and on the same k-points, another state, with opposed spins and no net moment, has a gap that is 0.07 eV wider.", "The electrons with a U may settle in several states, and this is the lowest that a search found in this cell."]}}